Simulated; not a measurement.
{"formula": "ScTa3Fe8", "space_group": "R3m", "property": "magnetic moments under pressure", "method": {"name": "r²SCAN, from cells of slightly less and more volume with the shape and atoms relaxed, at 0 K", "program": "dft", "known_error": "In our tests of r²SCAN on three strongly magnetic metals, the net moment's fall with pressure was within 12% of the measured one in two of them, but three times too small in YFe₂, and in 29 crystals whose d ln m/d ln V was 1 or more, another meta-GGA found no magnetic order in half, and typically differed by a factor of two in the rest."}, "notes": ["The values leave out spin–orbit coupling.", "The remaining notes are on the crystal's structure and ground state.", "r²SCAN puts the magnetic metals Cr, Fe and Co too low in energy beside many of their compounds, so one that has been made can seem unstable, most of all where that element is among its competing phases.", "r²SCAN can give a metal moments that are too large, or that the real one lacks, and can choose the wrong order."], "values": {"log_moment_slope_with_log_volume": 1.26, "hydrostatic_bulk_modulus_GPa": 176}, "structure": {"cell": {"a": 4.873, "c": 23.88}, "sites": [["Sc", "3a", 0, 0, 0], ["Ta", "3a", 0, 0, 0.1259], ["Ta", "3a", 0, 0, 0.4991], ["Ta", "3a", 0, 0, 0.6238], ["Fe", "3a", 0, 0, 0.3121], ["Fe", "3a", 0, 0, 0.8125], ["Fe", "9b", 0.1666, 0.8334, 0.3962], ["Fe", "9b", 0.1668, 0.8332, 0.8951]], "relaxed_in": "r²SCAN", "starting_structure": "a calculated one from the Alexandria database"}, "ground_state": {"method": "r²SCAN", "program": "dft", "energy_above_hull_meV_per_atom": 7, "magnetic_order": "ferrimagnetic"}, "notes_on_the_results": {"notes": ["With 2% less and more volume (steps of 0.02 in ln V), and the shape and atoms relaxed, in the same magnetic order, the pressure changes by +3.66 and −3.38 GPa, which is a bulk modulus of 176 GPa. Each 1% of volume changes a by 0.33% and c by 0.34%.", "The integral of the spin density's size, which is 1.94 μB per atom, changes by −2.59% when squeezed and by +2.47% when stretched, so d ln m/d ln V is 1.26. The net moment changes by −0.279 and +0.247 μB per formula unit."]}, "run_times": {"this_property": ["r²SCAN relaxation in a fixed cell, 5 runs (12 atoms, 500 k-points, spin-polarised): from 39 s (4 steps) to 63 s (2 steps) on 16 vCPUs, summing to 4.4 min."]}}